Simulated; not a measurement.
{"formula": "Sr2IrAgC", "space_group": "P4/mmm", "property": "band gap", "method": {"name": "HSE06, without phonons or spin–orbit coupling", "program": "dft", "known_error": "In our tests HSE06 closed several narrow gaps, of up to 0.3 eV, and an optical one of 0.75 eV. A zero can also be false where the real crystal has a lower symmetry."}, "structure": {"cell": {"a": 5.514, "c": 3.848}, "sites": [["Sr", "2e", 0, 0.5, 0.5], ["Ir", "1a", 0, 0, 0], ["Ag", "1c", 0.5, 0.5, 0], ["C", "1b", 0, 0, 0.5]], "relaxed_in": "r²SCAN", "starting_structure": "a calculated one from the Alexandria database"}, "values": {"band_gap_eV": 0.0, "band_gap_with_spin_orbit_eV": null}, "ground_state": {"method": "r²SCAN", "program": "dft", "energy_above_hull_meV_per_atom": 13, "band_gap_eV": 0.0, "band_gap_with_spin_orbit_eV": 0.0, "magnetic_order": "none"}, "notes_on_the_results": {"notes": ["HSE06 with spin–orbit coupling wasn't run, since so plain a metal would have no gap with it either."]}, "run_times": {"this_property": ["HSE06 single point with band energies (5 atoms, 175 k-points, bands at 13 k-points): 15 s on 16 vCPUs (AMD EPYC)."]}}